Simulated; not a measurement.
{"formula": "Sc4CuAu2Ga", "space_group": "R-3m", "property": "plasma frequency and Fermi velocity", "method": {"name": "r²SCAN", "program": "The DFT code and BoltzTraP2 26.3.1", "known_error": "In our tests on 28 metals, its plasma frequencies missed the measured ones by 13% in the median and were mostly too high, most of all in the magnets Fe and FeSn, at 1.7 and 2.6 times the measured."}, "notes": ["BoltzTraP2 interpolated the bands from 396 irreducible k-points. The sums over the Fermi surface are at 300 K, without spin–orbit coupling. The plasma frequency is Drude's, unscreened. All electrons are taken to have one mean free path λ, which isn't calculated. Correlations that make electrons heavier are left out."], "structure": {"cell": {"a": 4.729, "c": 23.178}, "sites": [["Sc", "6c", 0, 0, 0.1228], ["Sc", "6c", 0, 0, 0.373], ["Cu", "3a", 0, 0, 0], ["Au", "6c", 0, 0, 0.2497], ["Ga", "3b", 0, 0, 0.5]], "relaxed_in": "r²SCAN", "starting_structure": "a calculated one from the Alexandria database"}, "values": {"plasma_frequency_eV": 4.62, "rms_fermi_velocity_1e5_m_per_s": 5.06, "resistivity_times_mean_free_path_1e-16_ohm_m2": 12.3, "lowest_plasma_frequency_eV": 4.52, "highest_plasma_frequency_eV": 4.66, "resistivity_times_mean_free_path_along_best_axis_1e-16_ohm_m2": 12.0, "resistivity_times_mean_free_path_along_worst_axis_1e-16_ohm_m2": 12.9}, "ground_state": {"method": "r²SCAN", "program": "dft", "energy_above_hull_meV_per_atom": 36, "magnetic_order": "none"}, "notes_on_the_results": {"notes": ["The plasma frequency is 4.66 eV in the ab plane and 4.52 along c, with a root mean square of 4.62. On their own k-mesh, these sums have 0.60 states per eV and atom at the Fermi level.", "The resistivity times λ is 12.0 × 10⁻¹⁶ Ω m² in the ab plane and 12.9 along c, with a harmonic mean of 12.3."]}, "run_times": {"this_property": ["r²SCAN single point with band energies, 2 runs (8 atoms, 338 k-points): 15 s (bands at 58 k-points) and 25 s (bands at 144 k-points) on 4 vCPUs (AMD EPYC).", "r²SCAN single point with band energies, 3 runs (8 atoms, 338 k-points): from 15 s (bands at 396 k-points) to 16 s (bands at 320 k-points) on 16 vCPUs (AMD EPYC), summing to 46 s.", "BoltzTraP2, band interpolation and Boltzmann transport, 3 runs (8 atoms, 6 bands): from 5 s (58 irreducible k-points) to 7 s (396 irreducible k-points) on 4 vCPUs (AMD EPYC), summing to 17 s.", "Together these used 16 vCPU-minutes."]}}